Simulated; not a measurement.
{"formula": "Nb3TeI7", "space_group": "P6_3mc", "property": "effective masses", "method": {"name": "r²SCAN+rVV10 without spin–orbit coupling or phonons, as the bare bands' conductivity masses, averaged over each edge's carriers at 300 K", "program": "The DFT code and BoltzTraP2 26.3.1", "known_error": "We have no test on bands as narrow as its holes', whose masses depend strongly on the functional, and whose real carriers often hop as small polarons, while in our tests the electrons' masses of 12 semiconductors were 8% off HSE06's."}, "notes": ["A carrier's mass is the harmonic mean over directions.", "The distance to the next band is the least at one k-point, among the states within 0.1 eV of the edge.", "Spin–orbit coupling on its heavy atoms can change the masses markedly.", "Spin–orbit coupling splits a degenerate valence top, and can make the holes' density-of-states mass lighter."], "caution": "The crystal's structure or ground state is in some doubt; see the notes after the results.", "values": {"electron_mass_mₑ": 1.4, "electron_masses_by_direction_mₑ": {"in the ab plane": 2.1, "along c": 0.85}, "electron_density_of_states_mass_mₑ": 1.3, "effective_density_of_conduction_states_at_300_K_per_cm3": 3.7e+19, "conduction_bottom_at": "Γ", "distance_to_the_next_conduction_band_eV": 0.17, "hole_mass_mₑ": 8.3, "hole_masses_by_direction_mₑ": {"in the ab plane": 10, "along c": 5.8}, "hole_density_of_states_mass_mₑ": 13, "effective_density_of_valence_states_at_300_K_per_cm3": 1.2e+21, "valence_top_at": "Γ", "distance_to_the_next_valence_band_eV": 0.0}, "structure": {"cell": {"a": 7.664, "c": 13.939}, "sites": [["Nb", "6c", 0.132, 0.868, 0], ["Te", "2a", 0, 0, 0.1482], ["I", "2b", "1/3", "2/3", 0.8937], ["I", "6c", 0.1691, 0.8309, 0.3685], ["I", "6c", 0.4985, 0.5015, 0.6114]], "relaxed_in": "r²SCAN+rVV10", "starting_structure": "a calculated one from the Materials Project"}, "ground_state": {"method": "r²SCAN+rVV10", "program": "dft", "energy_above_hull_meV_per_atom": 0, "magnetic_order": "none"}, "notes_on_the_results": {"notes": ["Two bands meet at the valence top, to within 5 meV.", "The remaining notes are on the crystal's structure and ground state.", "The ground state's band edges weren't searched for again with spin–orbit coupling, so its gap with that may be too wide.", "At its size, the gap in r²SCAN+rVV10 is typically 20 to 40% too narrow, by our tests, and can be under half the real one."]}, "run_times": {"this_property": ["r²SCAN+rVV10 single point with band energies, 6 runs (22 atoms, 48 k-points): from 14 s (bands at 14 k-points) to 4.8 min (bands at 320 k-points) on 16 vCPUs, summing to 11 min.", "BoltzTraP2, band interpolation and Boltzmann transport (22 atoms, 8 bands, 196 irreducible k-points): 7 s on 4 vCPUs (Intel Xeon).", "Together these used 2.8 vCPU-hours."]}}